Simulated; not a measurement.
{"formula": "LaBN2", "space_group": "P-1", "property": "dielectric response", "method": {"name": "r²SCAN perturbation theory, at 0 K", "program": "dft", "known_error": "In our tests against measurements, in r²SCAN, electronic permittivities of main-group and closed-shell compounds were typically 4% too high (65 crystals), and static ones from 20 to 40 were 16% off (20, mostly measured at room temperature)."}, "notes": ["The indices and the reflectance, at normal incidence, hold well below the gap and above the vibrations, and the polarisability is by Clausius and Mossotti's relation. A single permittivity is a mean over directions, and the single index and the reflectance follow from the mean electronic permittivity. The principal indices are listed lowest first, and the birefringence is their spread.", "Tensors have x along a and y in the plane of a and b, and a Born tensor is that of the atom at its site's listed position, with a row for each direction of the field. An element's sites are numbered in the structure's order.", "The listed frequencies are harmonic, at Γ and transverse, with each degenerate set given once. Stability away from Γ wasn't calculated.", "The remaining notes are on the crystal's structure and ground state.", "The gap in r²SCAN is typically 20 to 30% too narrow, by our tests."], "caution": "Some of these results are doubtful; see the notes after them.", "values": {"static_permittivity": 20.7, "electronic_permittivity": 6.25, "ionic_permittivity": 14.5, "refractive_index": 2.5, "principal_refractive_indices": [2.371, 2.563, 2.564], "birefringence": 0.194, "reflectance_below_the_gap": 0.184, "electronic_polarisability_Å3_per_formula_unit": 7.76, "static_permittivity_tensor": [[19.4, -1.5, -0.5], [-1.5, 22.2, 0.5], [-0.5, 0.5, 20.5]], "electronic_permittivity_tensor": [[5.99, 0.44, 0.15], [0.44, 6.24, -0.11], [0.15, -0.11, 6.54]], "born_charges_e": [{"site": "La1", "mean": 4.26, "tensor": [[3.59, -0.04, 0.07], [0.14, 4.52, 0.33], [-0.09, 0.17, 4.66]]}, {"site": "La2", "mean": 3.97, "tensor": [[3.82, -0.42, -0.28], [-0.33, 4.45, 0.04], [-0.07, 0.25, 3.65]]}, {"site": "La3", "mean": 4.18, "tensor": [[4.11, 0.58, 0.05], [0.5, 4.0, -0.13], [0.08, -0.1, 4.43]]}, {"site": "B1", "mean": 1.87, "tensor": [[2.49, 1.12, 0.3], [0.96, 0.74, -0.6], [0.23, -0.59, 2.39]]}, {"site": "B2", "mean": 1.87, "tensor": [[1.68, 1.04, 0.65], [1.04, 2.23, -1.02], [0.74, -0.95, 1.71]]}, {"site": "B3", "mean": 1.93, "tensor": [[1.96, 1.2, 0.28], [1.2, 0.92, 0.18], [0.18, 0.3, 2.91]]}, {"site": "N1", "mean": -3.28, "tensor": [[-3.7, -0.37, -0.14], [-0.48, -3.11, 0.01], [-0.15, 0.04, -3.03]]}, {"site": "N2", "mean": -3.28, "tensor": [[-2.81, -0.69, -0.18], [-0.71, -3.0, -0.3], [-0.23, -0.58, -4.03]]}, {"site": "N3", "mean": -3.14, "tensor": [[-2.52, -0.47, -0.12], [-0.62, -3.63, 0.47], [-0.05, 0.67, -3.29]]}, {"site": "N4", "mean": -2.82, "tensor": [[-2.29, -0.39, -0.15], [-0.12, -2.74, 0.42], [-0.11, 0.34, -3.43]]}, {"site": "N5", "mean": -2.75, "tensor": [[-3.24, -0.6, -0.73], [-0.68, -1.89, 0.1], [-0.65, -0.07, -3.12]]}, {"site": "N6", "mean": -2.8, "tensor": [[-3.08, -0.96, 0.25], [-0.9, -2.48, 0.49], [0.12, 0.52, -2.85]]}], "infrared_active_frequencies_cm-1": [94, 107, 116, 128, 153, 172, 193, 200, 238, 245, 260, 283, 304, 324, 383, 462, 482, 512, 525, 626, 684, 698, 717, 745, 800, 913, 917, 1036, 1105, 1127, 1131, 1144, 1215], "permittivity_that_each_adds": [0.31, 0.37, 0.03, 0.52, 0.46, 3.17, 0.49, 0.93, 2.44, 2.89, 0.76, 0.3, 0.36, 0.12, 0.0, 0.08, 0.12, 0.01, 0.02, 0.0, 0.0, 0.01, 0.01, 0.07, 0.02, 0.05, 0.08, 0.03, 0.38, 0.06, 0.16, 0.14, 0.09], "other_optical_frequencies_cm-1": [71, 96, 109, 112, 120, 131, 141, 169, 199, 215, 231, 240, 255, 265, 286, 306, 314, 319, 453, 479, 514, 521, 637, 685, 704, 712, 752, 802, 912, 928, 1039, 1105, 1113, 1139, 1148, 1207], "highest_polar_longitudinal_frequency_cm-1": 1277}, "structure": {"cell": {"a": 6.613, "b": 6.929, "c": 7.817, "alpha": 105.95, "beta": 90.6, "gamma": 115.89}, "sites": [["La", "2i", 0.0332, 0.2826, 0.0782], ["La", "2i", 0.0394, 0.2852, 0.5627], ["La", "2i", 0.4436, 0.1629, 0.7979], ["B", "2i", 0.2342, 0.0809, 0.2744], ["B", "2i", 0.3984, 0.7095, 0.8269], ["B", "2i", 0.3987, 0.7215, 0.5143], ["N", "2i", 0.0125, 0.0169, 0.7516], ["N", "2i", 0.2625, 0.5909, 0.3402], ["N", "2i", 0.2665, 0.5548, 0.9212], ["N", "2i", 0.2723, 0.7149, 0.6709], ["N", "2i", 0.3535, 0.1401, 0.4559], ["N", "2i", 0.356, 0.1314, 0.1218]], "relaxed_in": "r²SCAN", "starting_structure": "a measured one from the Crystallography Open Database"}, "ground_state": {"method": "r²SCAN", "program": "dft", "energy_above_hull_meV_per_atom": 0, "magnetic_order": "none"}, "notes_on_the_results": {"notes": ["The k-mesh may be coarse for the vibrations. It wasn't refined further, since a small error in their forces would change the static permittivity by under 4%.", "Of the 14.5 that the ions add to the mean permittivity, 3.17 comes from the vibration at 172 cm⁻¹ (kinetic energy 45% La, 44% N and 11% B), 2.89 from that at 245 cm⁻¹ (56% N, 29% La and 14% B) and 2.44 from that at 238 cm⁻¹ (66% N, 19% La and 15% B). The lowest vibration that adds 0.1 or more is at 94 cm⁻¹ (92% La), and adds 0.31. The polar vibrations' mean frequency, weighted by what each adds and taken over inverse squares, is 196 cm⁻¹.", "The lowest optical vibration's kinetic energy is 97% La, and the highest one's 70% B and 30% N.", "The structure's symmetry forbids piezoelectricity.", "The remaining notes are on the crystal's structure and ground state.", "An estimate puts this formula's other structure higher. It rests on a stored DFT result in the DFT code's r²SCAN+rVV10, shifted by a fit to the scale of the DFT code's r²SCAN. Only the shift depends on a structure that a learned potential relaxed."]}, "run_times": {"this_property": ["r²SCAN DFPT Γ-point phonons, permittivity and Born charges with their ground state (24 atoms, 48 k-points, further k-points of its own for the field's response): 67 s on 16 vCPUs (AMD EPYC)."]}}